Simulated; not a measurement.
{"formula": "CsAmSe2", "space_group": "R-3m", "property": "electric field gradients and quadrupole couplings", "method": {"name": "r²SCAN+rVV10", "program": "dft", "known_error": "In our tests on 74 crystals, none a known magnet or with a U, 83 quadrupole couplings lay typically 10% from the measured ones, but small ones can be far off, and in four salts with nearly degenerate d orbitals Fe's Mössbauer splittings were mostly 1.6 to 3 times too large."}, "notes": ["The gradients are for atoms at rest. Vzz is the tensor's principal value of largest size. A coupling is the size of eQVzz/h, for the isotope's tabulated quadrupole moment Q (Stone, IAEA, INDC(NDS)-0833, 2021).", "Spin–orbit coupling is left out, which can move the gradients at and beside Am. In our tests it moved some heavy elements' by next to nothing, and Bi's in Bi₂Se₃ by over half.", "The gradients are those of the magnetic state, whose order, uneven filling of the orbitals or slight distortion can give a site a gradient or an asymmetry that the structure's symmetry forbids. Where it makes a site's atoms differ, the largest is given. An NQR line leaves out the hyperfine field of that order, which would split it.", "The remaining notes are on the crystal's structure and ground state.", "Nearly all the compounds of Am from which the hull is built are copies of like elements' compounds, so a missing competing phase is likelier than usual.", "A partly filled 5f shell has several states in r²SCAN, and a calculation can end in one that is up to 0.1 eV per atom above the lowest, with another gap and another ranking of the magnetic orders. In our tests against measurement, r²SCAN bound trivalent americium too weakly, by about 0.8 eV for each Am atom, and tetravalent by 0.4. So it can make americium divalent where it really isn't.", "The ground state's moments on americium are the spins alone, without the orbital moments that spin–orbit coupling brings. In trivalent americium, the usual kind, the orbital moment cancels the spin, so americium may really have no moment.", "r²SCAN puts the filled 5f levels of americium too high and the empty ones too low, which can close a gap, and then makes its magnetic order unreliable.", "r²SCAN+rVV10 can give a metal moments that are too large, or that the real one lacks, and can choose the wrong order."], "caution": "Some of these results are doubtful; see the notes after them.", "structure": {"cell": {"a": 4.347, "c": 24.666}, "sites": [["Cs", "3a", 0, 0, 0], ["Am", "3b", 0, 0, 0.5], ["Se", "6c", 0, 0, 0.2286]], "relaxed_in": "r²SCAN+rVV10", "starting_structure": "a guess, made by putting other elements into another crystal's structure, with its cell estimated from like compounds, by learned potentials and a fit to DFT's volumes"}, "values": {"sites": {"Cs": {"Vzz_1e21_V_per_m2": -13.2, "asymmetry": 0.0, "Vzz_axis": "along c", "isotope": "133Cs", "quadrupole_coupling_size_MHz": 1.1, "highest_NQR_line_MHz": 0.235}, "Am": {"Vzz_1e21_V_per_m2": null}, "Se": {"Vzz_1e21_V_per_m2": 2.08, "asymmetry": 0.0}}}, "ground_state": {"method": "r²SCAN+rVV10", "program": "dft", "energy_above_hull_meV_per_atom": 0, "magnetic_order": "ferromagnetic", "kind_of_order_is_decided_in_this_method": false}, "notes_on_the_results": {"notes": ["In 10²¹ V/m², Vzz comes out as +11.4 (asymmetry 0.00) at Am. That isn't given as a value, since the f shell may be partly filled, and this calculation can't be relied on for which of its orbitals are filled.", "At Se, a coarser mesh of k-points may change the gradient by up to a quarter, or by 0.04 × 10²¹ V/m² where it is small.", "The remaining notes are on the crystal's structure and ground state.", "The magnetic order is undecided, since the lowest states are too close to rank with confidence."]}, "run_times": {"this_property": ["r²SCAN+rVV10 single point with electric field gradients, 2 runs (4 atoms, spin-polarised): 50 s (3,200 k-points) and 1.7 min (8,788 k-points) on 16 vCPUs (Intel Xeon)."]}}